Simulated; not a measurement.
{"formula": "C20H12FeN8Pd", "space_group": "P-1", "property": "surface energy and band edges", "of": {"face": "(-1 1 1)", "termination": "H, with H (out of CH) at 0.31 Å, half a plane of N at 0.50 Å, half a plane of C at 0.96 Å, C at 1.24 Å, half a plane of N at 1.37 Å, C (out of CH) at 1.52 Å, CH2 at 1.69 Å and C at 2.02 Å beneath it as cut"}, "method": {"name": "r²SCAN+rVV10 on a slab, with HSE06 for the band edges that are marked so", "program": "dft", "known_error": "In our tests on ten faces, ionisation energies were on average 0.4 eV off in HSE06 and 0.8 in r²SCAN, and up to 1.1 and 1.7 too low (MgO), and seven faces' affinities 0.3 and 0.4 eV off on average, and up to 0.9 and 1.2; the surface energy is untested."}, "notes": ["The slab has no spin, so any moment that Fe would take up at the face is left out.", "The band edges are the crystal's own, and leave out the face's states in the gap.", "Layers, chains or molecules can stay where the learned potential left them, with forces under the limit, so the outer atoms' moves are unsure.", "The cut isn't flat, but goes round some atoms.", "The cut breaks 2.0 Fe–N (1.89 Å) bonds per nm², for the two new faces together.", "The slab is bare and stoichiometric. A learned potential (PET-OMat) chose its cut and starting positions, from which r²SCAN+rVV10 relaxed it, with its middle held. A reconstruction may have been missed.", "The remaining notes are on the crystal's structure and ground state.", "The gap in r²SCAN+rVV10 is typically 20 to 30% too narrow, by our tests."], "caution": "Some of these results are doubtful; see the notes after them.", "values": {"surface_energy_J_per_m2": 0.35, "ionisation_energy_eV": 4.98, "electron_affinity_eV": 3.31, "ionisation_energy_hse06_eV": 5.8, "electron_affinity_hse06_eV": 2.92, "gap_at_face_eV": 1.5, "empty_surface_states_below_conduction_bottom_eV": 0.17, "tensile_surface_stress_averaged_over_directions_N_per_m": 0.1, "outer_atoms_move_out_from_slab_middle_A": {"H": -0.08}}, "structure": {"cell": {"a": 7.04, "b": 7.081, "c": 9.925, "alpha": 72.32, "beta": 74.01, "gamma": 89.84}, "sites": [["Fe", "1a", 0, 0, 0], ["Pd", "1e", 0.5, 0.5, 0], ["C", "2i", 0.0746, 0.6148, 0.7114], ["C", "2i", 0.0611, 0.2381, 0.4896], ["C", "2i", 0.086, 0.3198, 0.3375], ["C", "2i", 0.1284, 0.7802, 0.4085], ["C", "2i", 0.1398, 0.8604, 0.258], ["C", "2i", 0.2171, 0.172, 0.5513], ["C", "2i", 0.2635, 0.6322, 0.6097], ["C", "2i", 0.2926, 0.7155, 0.4601], ["C", "2i", 0.3072, 0.7011, 0.9725], ["C", "2i", 0.3213, 0.3073, 0.9737], ["N", "2i", 0.0172, 0.0917, 0.7893], ["N", "2i", 0.1892, 0.8155, 0.9712], ["N", "2i", 0.1995, 0.1064, 0.6927], ["N", "2i", 0.2049, 0.1936, 0.9716], ["H", "2i", 0.0568, 0.5495, 0.8285], ["H", "2i", 0.232, 0.3323, 0.2598], ["H", "2i", 0.2808, 0.8824, 0.1738], ["H", "2i", 0.3655, 0.1752, 0.4794], ["H", "2i", 0.3865, 0.5778, 0.6524], ["H", "2i", 0.4381, 0.7327, 0.3809]], "relaxed_in": "r²SCAN+rVV10", "starting_structure": "a measured one from the Crystallography Open Database", "slab": {"atoms": 210, "thickness_A": 22.0, "surface_cell": {"a": 10.0, "b": 10.29, "gamma": 95.4}}}, "ground_state": {"method": "r²SCAN+rVV10", "program": "dft", "energy_above_hull_meV_per_atom": 264, "magnetic_order": "none"}, "notes_on_the_results": {"notes": ["Relaxing moves N atoms by up to 1.3 Å, so the values are of a face that has rearranged, and may no longer end as it was cut.", "The band edges in HSE06 rest on its gap for the crystal, of 2.88 eV. If this gap lies between the filled and the empty d levels of Fe, HSE06 may overstate it, since in pyrite it sets such levels over 1 eV farther apart than GW does (Zhang and Jiang, 2021, Front. Chem. 9, 747972)."]}, "run_times": {"this_property": ["The learned potential PET-OMat, first guess at the structure, which DFT may not use (42 atoms): 17 s on 4 vCPUs (AMD EPYC).", "The learned potential PET-OMat, screening and relaxations of candidate slabs, 4 runs: from 7.0 min (at most 128 atoms, 1 face) to 11 min (at most 128 atoms, 13 faces) on 16 vCPUs, summing to 35 min.", "r²SCAN+rVV10 single point, 13 runs: from 8 s (42 atoms, 3×3×3 k-mesh) to 79 s (210 atoms, 9 k-points, cell with vacuum) on 16 vCPUs (AMD EPYC), summing to 7.0 min.", "r²SCAN+rVV10 relaxation in a fixed cell, 6 runs (cell with vacuum): from 42 s (84 atoms, 9 k-points, 7 steps) to 3.3 min (126 atoms, 4 k-points, 22 steps) on 16 vCPUs (AMD EPYC), summing to 13 min.", "r²SCAN+rVV10 single point with band energies, 5 runs: from 8 s (42 atoms, 18 k-points, bands at 1 k-point) to 2.4 min (210 atoms, 9 k-points, bands at 14 k-points, cell with vacuum) on 16 vCPUs (AMD EPYC), summing to 6.0 min.", "HSE06 single point with band energies (42 atoms, 30 k-points, bands at 3 k-points): 41 s on 32 vCPUs (AMD EPYC).", "HSE06 single point, 3 runs (4 k-points, cell with vacuum): from 50 s (84 atoms) to 3.6 min (126 atoms) on 16 vCPUs (AMD EPYC), summing to 6.9 min.", "Together these used 19 vCPU-hours.", "These runs were for 3 cuts of its faces together."]}}